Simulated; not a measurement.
{"formula": "PdGeS3", "space_group": "Cmc2_1", "property": "one free layer's structure and bands, and the energy to peel it off the crystal", "method": {"name": "r²SCAN+rVV10, with HSE06 for the gap that is marked so", "program": "dft", "known_error": "In our tests its exfoliation energies lay within the wide scatter of measurements for three crystals and 35% under the one measurement for a fourth, the gaps of 11 monolayers were on average a fifth narrower than tunnelling spectra give on a substrate (which itself narrows them), and the ionisation energies of three dichalcogenides were within 0.15 eV of the usual values on a substrate, so that with the narrow gaps their affinities came out 0.4 to 0.6 eV too large, while wide-gap BN's ionisation energy was 1.5 eV too small. Those tests were all without HSE06."}, "notes": ["Here k is in the reciprocal vectors of the layer's cell.", "The layer's values leave out spin–orbit coupling.", "The shortest contact between the crystal's layers is S–S.", "The layer was relaxed with about 14 Å of vacuum between its images, keeping its symmetry, and wasn't tested for distortions or unstable vibrations. Its cell is converged to about 0.3% by its stress, with any steps made between relaxations in fixed cells.", "The space group and the ground state are the bulk crystal's, as are the sizes of the errors in the later notes, though their warnings about the method hold for the layer too."], "caution": "Some of these results are doubtful; see the notes after them.", "structure": {"free_layer": {"layer_group_in_its_standard_setting": "pm2_1n", "cell": {"a": 3.454, "b": 5.965, "gamma": 90.0}, "columns": ["element", "x", "y", "height_Å"], "atoms": [["Pd", 0.5, 0.5219, -1.608], ["Pd", 0.0, 0.0219, 1.608], ["Ge", 0.0, 0.9755, -2.862], ["Ge", 0.5, 0.4755, 2.862], ["S", 0.5, 0.8941, -4.196], ["S", 0.0, 0.3496, -2.747], ["S", 0.0, 0.7754, -0.935], ["S", 0.5, 0.2754, 0.935], ["S", 0.5, 0.8496, 2.747], ["S", 0.0, 0.3941, 4.196]], "relaxed_in": "r²SCAN+rVV10"}, "bulk_crystal": {"cell": {"a": 3.45, "b": 20.711, "c": 6.006}, "sites": [["Pd", "4a", 0, 0.172, 0], ["Ge", "4a", 0, 0.3865, 0.0457], ["S", "4a", 0, 0.0495, 0.6298], ["S", "4a", 0, 0.2942, 0.2492], ["S", "4a", 0, 0.3827, 0.6731]], "relaxed_in": "r²SCAN+rVV10", "starting_structure": "a calculated one from the Alexandria database"}}, "values": {"exfoliation_energy_meV_per_Å2": 15.9, "exfoliation_energy_meV_per_atom": 33, "layer_band_gap_eV": 0.96, "layer_gap_is_direct": false, "layer_least_direct_gap_eV": 1.32, "layer_valence_top_at": "Γ", "layer_conduction_bottom_at": "a point near k = (0.23, 0.45)", "layer_band_gap_hse06_eV": 1.86, "layer_ionisation_energy_eV": 5.77, "layer_electron_affinity_eV": 4.81, "layer_magnetic_order": "none", "layer_thickness_between_outermost_nuclei_Å": 8.39, "layer_strain_when_freed_percent": {"least": -0.7, "greatest": 0.1}, "layer_spacing_in_the_crystal_Å": 10.36, "shortest_contact_between_layers_Å": 3.64}, "ground_state": {"method": "r²SCAN+rVV10", "program": "dft", "energy_above_hull_meV_per_atom": 75, "magnetic_order": "none"}, "notes_on_the_results": {"notes": ["Where the edges lie is less sure than the gap, since other valleys may come close.", "In HSE06, by the DFT code, at the same positions and without spin–orbit coupling, the layer's gap is 1.86 eV, indirect by 0.41 eV. The crystal's gap in HSE06 is 1.68 eV.", "The remaining notes are on the crystal's structure and ground state.", "The crystal lies 75 meV per atom above another structure of this formula, one from the Materials Project in space group C2/m.", "At its size, the gap in r²SCAN+rVV10 is typically 20 to 40% too narrow, by our tests, and can be under half the real one."]}, "run_times": {"this_property": ["r²SCAN+rVV10 single point, 8 runs (10 atoms): from 19 s to 51 s (both of those: 180 k-points) on 4 vCPUs (Intel Xeon), summing to 3.9 min.", "r²SCAN+rVV10 relaxation in a fixed cell, 4 runs (10 atoms, 45 k-points, cell with vacuum): from 11 s to 18 s (both of those: 5 steps) on 16 vCPUs (Intel Xeon), summing to 54 s.", "r²SCAN+rVV10 single point with band energies, 2 runs (10 atoms, 54 k-points, cell with vacuum): 13 s (bands at 27 k-points) and 32 s (bands at 82 k-points) on 16 vCPUs (Intel Xeon).", "HSE06 single point with band energies (10 atoms, 42 k-points, bands at 3 k-points): 39 s on 32 vCPUs (Intel Xeon).", "HSE06 single point with band energies (10 atoms, 100 k-points, bands at 1 k-point): 32 s on 16 vCPUs (Intel Xeon).", "Together these used 71 vCPU-minutes."]}}